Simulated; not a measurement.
{"formula": "Ca5Si3", "space_group": "I4/mcm", "property": "Seebeck coefficient against doping and temperature", "of": {"carriers": "electrons"}, "method": {"name": "Boltzmann equation at a constant relaxation time, on r²SCAN's bands with spin–orbit coupling", "program": "The DFT code and BoltzTraP2 26.3.1", "known_error": "In our tests on six undoped semimetals at 300 K, it had the wrong sign in four, and missed the measured coefficients by 9 to 177 μV/K. In later tests with the DFT code on ScAs and WSi₂, whose bands overlap by over 1 eV, it had the right signs, and missed their small coefficients by up to 7 μV/K. Our only test on a doped crystal whose bands overlap by over 0.1 eV in r²SCAN was Cu₃SbSe₄, which is really a semiconductor, and there it missed measured coefficients by up to 340 μV/K."}, "notes": ["BoltzTraP2 interpolated the bands from 303 k-points that symmetry leaves distinct, and misses further points near the edges by about 2 meV.", "Each mass is that of one parabolic band with as many electrons and the same conductivity or Seebeck coefficient. Those are of the electrons alone, and count the undoped crystal's own among them.", "The values without an axis are for grains of all orientations side by side.", "While one sign of carrier conducts, the coefficient depends on how the relaxation time changes with energy, and not on its length. The second set of values has scattering in proportion to the density of states, which in doped crystals missed measurements by more, nearly always falling short, and sometimes had the wrong sign. Among undoped semimetals it had the measured sign in CoSi, NbP, NbAs, TaAs and ScAs, but on r²SCAN's bands not in Fe₂VAl.", "Doping only moves the Fermi level in the static crystal's bands, which is crude at 10²¹ per cm³. Phonon drag and polarons are left out, and whether the crystal can be so doped or so heated isn't calculated."], "caution": "Some of these results are doubtful; see the notes after them.", "structure": {"cell": {"a": 7.644, "c": 14.757}, "sites": [["Ca", "4c", 0, 0, 0], ["Ca", "16l", 0.181, 0.681, 0.1391], ["Si", "4a", 0, 0, 0.25], ["Si", "8h", 0.3879, 0.8879, 0]], "relaxed_in": "r²SCAN", "starting_structure": "a measured one from the Crystallography Open Database"}, "values": {"net_doping_per_cm3": [1e+18, 1e+19, 1e+20, 1e+21], "seebeck_coefficient_microvolt_per_K": {"300 K": [6, 5, -8, -26], "600 K": [-18, -19, -26, -48], "900 K": [-33, -33, -38, -59]}, "seebeck_coefficient_with_scattering_by_density_of_states_microvolt_per_K": {"300 K": [-88, -86, -71, -13], "600 K": [-60, -59, -53, -22], "900 K": [-58, -57, -55, -32]}, "seebeck_coefficient_by_axis_microvolt_per_K": {"a": {"300 K": [-14, -15, -25, -27], "600 K": [-41, -42, -47, -50], "900 K": [-56, -56, -59, -63]}, "c": {"300 K": [60, 59, 46, -18], "600 K": [67, 66, 57, -32], "900 K": [65, 65, 57, -28]}}, "conductivity_over_relaxation_time_1e18_per_ohm_m_s": {"300 K": [14, 14, 14, 36], "600 K": [19, 19, 20, 36], "900 K": [25, 26, 26, 38]}, "conductivity_over_relaxation_time_by_axis_1e18_per_ohm_m_s": {"a": {"300 K": [15, 15, 16, 48], "600 K": [23, 23, 24, 48], "900 K": [31, 31, 32, 50]}, "c": {"300 K": [12, 11, 11, 12], "600 K": [12, 12, 12, 13], "900 K": [14, 14, 14, 14]}}, "undoped_seebeck_coefficient_microvolt_per_K": {"300 K": 6, "600 K": -18, "900 K": -33}, "undoped_seebeck_coefficient_with_scattering_by_density_of_states_microvolt_per_K": {"300 K": -88, "600 K": -60, "900 K": -58}, "undoped_seebeck_coefficient_by_axis_microvolt_per_K": {"a": {"300 K": -14, "600 K": -41, "900 K": -56}, "c": {"300 K": 60, "600 K": 67, "900 K": 65}}, "undoped_conductivity_over_relaxation_time_1e18_per_ohm_m_s": {"300 K": 14, "600 K": 19, "900 K": 25}, "undoped_conductivity_over_relaxation_time_by_axis_1e18_per_ohm_m_s": {"a": {"300 K": 15, "600 K": 23, "900 K": 31}, "c": {"300 K": 12, "600 K": 12, "900 K": 14}}, "undoped_carriers_of_each_sign_per_cm3": {"300 K": 1.9e+20, "600 K": 3.4e+20, "900 K": 5.2e+20}, "fermi_level_above_the_conduction_band_bottom_eV": {"300 K": [0.15, 0.15, 0.17, 0.39], "600 K": [0.2, 0.2, 0.22, 0.39], "900 K": [0.25, 0.25, 0.26, 0.39]}, "conductivity_mass_in_electron_masses": {"300 K": [0.51, 0.51, 0.52, 0.78], "600 K": [0.6, 0.61, 0.62, 0.79], "900 K": [0.7, 0.7, 0.71, 0.82]}, "seebeck_mass_in_electron_masses": {"300 K": [0.71, 0.7, 0.69, 0.86], "600 K": [0.72, 0.73, 0.73, 0.84], "900 K": [0.78, 0.78, 0.79, 0.83]}, "highest_power_factor_over_relaxation_time_1e10_W_per_m_K2_s": {"300 K": 2.6, "600 K": 8.3, "900 K": 13}, "doping_at_that_power_factor_per_cm3": {"300 K": 7e+20, "600 K": 1e+21, "900 K": 1e+21}, "seebeck_coefficient_at_that_power_factor_microvolt_per_K": {"300 K": -31, "600 K": -49, "900 K": -59}, "overlap_of_these_bands_eV": 0.16}, "ground_state": {"method": "r²SCAN", "program": "dft", "energy_above_hull_meV_per_atom": 0, "magnetic_order": "none"}, "notes_on_the_results": {"notes": ["The undoped crystal's own electrons and holes change the coefficient by 10 μV/K or more up to 10²⁰ per cm³ at 300 K, up to 10²⁰ at 600 K and up to 10²¹ at 900 K, and the second set's often at heavier doping and lower temperature too. Those values, of which some even have their sign reversed, hang on the overlap, and on giving electrons and holes the same relaxation time. r²SCAN can close a real gap. HSE06 gives these bands no gap.", "The bands have an overlap of 0.16 eV, against an overlap of 0.15 eV without spin–orbit coupling. A narrow gap or an overlap can change much with the method, and these results with it.", "Within 0.3 eV of their bottom, the conduction bands have minima at the zone-boundary point k = (0, 0, 1) (one valley) and at a point near k = (0, 0, 0.17) (2 valleys, 0.06 eV higher). Here k is in the reciprocal axes of the conventional cell. Valleys with a barrier of under 15 meV between them count as one.", "If the real crystal has a gap, even HSE06 may leave it too narrow or closed, since the structure was relaxed without one, which can move the bonds that set it.", "The undoped values hang on the overlap, and the coefficient above all on the assumption that electrons and holes have the same relaxation time. At 300 K the two sets disagree even in its sign, so the bands alone don't settle it.", "The highest power factor is sought among the dopings of 10¹⁷ to 10²¹ per cm³ that give the coefficient the carriers' own sign, and leave the Fermi level within 0.5 eV of the overlap. At 900 K it is still rising at one of those limits. At 300, 600 and 900 K its coefficient is under 100 μV/K in size, so the carriers' own conduction of heat would leave a poor thermoelectric."]}, "run_times": {"this_property": ["r²SCAN+SOC single point with band energies, 4 runs (16 atoms, 147 k-points): from 20 s (bands at 9 k-points) to 93 s (bands at 200 k-points) on 16 vCPUs (AMD EPYC), summing to 3.4 min.", "BoltzTraP2, band interpolation and Boltzmann transport (16 atoms, 14 bands, 303 irreducible k-points): 10 s on 4 vCPUs (AMD EPYC).", "BoltzTraP2, band interpolation and search for valleys (16 atoms, 14 bands, 303 irreducible k-points): 9 s on 4 vCPUs (AMD EPYC).", "Together these used 56 vCPU-minutes."]}}